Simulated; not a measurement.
{"material": "AlN with Lu on 8.33% of the cation sites, stress-free", "series": ["AlN with 4 X on cation sites, in a cell of 48 formula units, stress-free: the element X changes", "AlN with n Lu on cation sites, in a cell of 48 formula units, stress-free: the number n changes", "Wurtzites with 4 Lu on cation sites, in a cell of 48 formula units, stress-free: the host changes"], "method": "Plane-wave PAW DFT in our DFT code, with static nuclei, in a neutral periodic cell of 48 formula units, Al44Lu4N48. Structures were searched with the learned potential PET-MAD, which also proposed the steps, and relaxed on r²SCAN+rVV10's forces at the k-point (¼, ¼, ¼). Values in r²SCAN, PBEsol and LDA are each relaxed again in that functional, on its own lattice, and HSE06's are single points on the r²SCAN+rVV10 structures. Energies, gaps and charges are taken on four k-points that include Γ, after a search for lower electronic states, which also tries spin in the main method, and in the others if the gap is narrow. A gap is between the last filled and the first empty level there, a defect's included. The smooth cutoff is centred at 570 eV, or 510 eV in HSE06. The cell's size and c/a are free, and it keeps its hexagonal or cubic shape. The cations are in one fixed quasi-random arrangement. Coordinations are Hoppe's effective ones, with their weighted bond lengths. The layered structure is the wurtzite's own cell, relaxed with each column's mean buckling held at zero, so it needn't be a minimum. Rock salt and zinc blende have a quasi-random arrangement of their own. Two cells' levels are lined up by the mean electrostatic potential at their N atoms. There is no vibrational, surface or interface energy.", "known_errors": ["The checks against measurements give mean differences, for r²SCAN+rVV10 unless another method is named. Our marks were set beforehand. A value's is in brackets, and changes between compositions or stresses have to be within 50% of their size, with 80% going the right way.", "The lattice constant a, against AlScN and GaScN films: 0.8% off on 13 values (mark 1%); the changes are 31% off; 9 of 9 go the right way. This met our marks.", "The ratio c/a, against AlScN, AlBN, GaScN and ZnMgO films: 0.9% off on 20 values (mark 1.5%); the changes are 33% off; 12 of 12 go the right way. This met our marks.", "The HSE06 gap, against AlScN, AlBN, AlYN and ZnMgO films: 12% off on 13 values (mark 10%); the changes are 39% off; 7 of 8 go the right way. This missed our marks.", "The dopant's share past which rock salt is lower than wurtzite, against where it first appears in films: 33% off on 4 values (mark 25%). This missed our marks. It's 49% against 35 to 40% in AlScN, 37% against 58% in ZnMgO, and 19% against 30% in AlCrN.", "Other dopants weren't checked, nor the effects of vacancies or strain.", "VASP's r²SCAN+rVV10 differs by 1% on 7 energies (of 339 meV per formula unit on average).", "In undoped crystals, on 33 energies (of 350 meV per formula unit on average), the differences from the RPA are 3% for r²SCAN+rVV10, 5% for r²SCAN, 9% for PBEsol, 6% for LDA and 4% for HSE06.", "A doped cell's stress-free phases are searched twice, the second time harder. So a lower form may remain.", "Another quasi-random arrangement of the dopants changed 36 energies between phases by 5% on average, and 27 meV per formula unit at most."], "energy_over_the_wurtzite_phase_meV_per_formula_unit": {"layered hexagonal (held flat)": {"r²SCAN+rVV10": 201.5, "r²SCAN": 211.7, "PBEsol": 164.6, "LDA": 160.8, "HSE06": 201.1, "methods_agree_on_the_sign": "yes"}, "rock salt": {"r²SCAN+rVV10": 307.5, "r²SCAN": 350.6, "PBEsol": 213.6, "LDA": 200.8, "HSE06": 305.6, "methods_agree_on_the_sign": "yes"}, "zinc blende": {"r²SCAN+rVV10": 59.3, "r²SCAN": 59.5, "PBEsol": 54.8, "LDA": 55.5, "HSE06": 64.5, "methods_agree_on_the_sign": "yes"}}, "lowest_of_these": {"r²SCAN+rVV10": "wurtzite", "r²SCAN": "wurtzite", "PBEsol": "wurtzite", "LDA": "wurtzite", "HSE06": "wurtzite"}, "changes": {"from": "AlN, stress-free", "the layered hexagonal (held flat) phase's energy over the wurtzite phase's, in meV per formula unit": {"r²SCAN+rVV10": -15.9, "r²SCAN": -15.7, "PBEsol": -20.1, "LDA": -20.4, "HSE06": -14.8, "methods_agree_on_the_sign": "yes"}, "the rock salt phase's energy over the wurtzite phase's, in meV per formula unit": {"r²SCAN+rVV10": 6.6, "r²SCAN": 8.4, "PBEsol": 4.9, "LDA": 6.8, "HSE06": 15.2, "methods_agree_on_the_sign": "yes"}, "the zinc blende phase's energy over the wurtzite phase's, in meV per formula unit": {"r²SCAN+rVV10": 11.4, "r²SCAN": 11.2, "PBEsol": 10.3, "LDA": 10.4, "HSE06": 12.2, "methods_agree_on_the_sign": "yes"}, "the wurtzite phase's gap, in eV": {"r²SCAN+rVV10": -0.48, "r²SCAN": -0.48, "PBEsol": -0.41, "LDA": -0.45, "HSE06": -0.45, "methods_agree_on_the_sign": "yes"}, "the wurtzite phase's last filled and first empty levels, in eV": {"HSE06": [0.08, -0.37]}}, "phases": {"wurtzite": {"search": "PET-MAD relaxed 51 starts, of which 51 kept this phase, and r²SCAN+rVV10 refined 2.", "r²SCAN+rVV10": {"a_A": 3.156, "c_A": 5.009, "c_over_a": 1.587, "mean_u": 0.3841, "least_and_most_buckling_of_a_column_A": [0.44, 0.63], "volume_per_cation_site_A3": 21.61, "by_element": {"Al": {"coordination": 4.0, "bond_A": 1.897, "bader_charge_e": 2.5}, "Lu": {"coordination": 4.0, "bond_A": 2.137, "bader_charge_e": 1.93}, "N": {"coordination": 3.9, "bond_A": 1.905, "bader_charge_e": -2.45}}}, "r²SCAN": {"a_A": 3.16, "c_A": 5.017}, "PBEsol": {"a_A": 3.165, "c_A": 5.016}, "LDA": {"a_A": 3.14, "c_A": 4.975}, "gap_eV": {"r²SCAN+rVV10": 4.41, "r²SCAN": 4.42, "PBEsol": 3.7, "LDA": 3.97, "HSE06": 5.18}}, "layered hexagonal (held flat)": {"r²SCAN+rVV10": {"a_A": 3.341, "c_A": 4.212, "c_over_a": 1.261, "mean_u": 0.5, "least_and_most_buckling_of_a_column_A": [0.0, 0.0], "volume_per_cation_site_A3": 20.35, "by_element": {"Al": {"coordination": 4.6, "bond_A": 1.954, "bader_charge_e": 2.52}, "Lu": {"coordination": 4.9, "bond_A": 2.16, "bader_charge_e": 1.92}, "N": {"coordination": 4.5, "bond_A": 1.964, "bader_charge_e": -2.47}}}, "r²SCAN": {"a_A": 3.344, "c_A": 4.219}, "PBEsol": {"a_A": 3.352, "c_A": 4.212}, "LDA": {"a_A": 3.326, "c_A": 4.171}, "gap_eV": {"r²SCAN+rVV10": 3.48, "r²SCAN": 3.51, "PBEsol": 2.87, "LDA": 3.08, "HSE06": 4.22}, "last_filled_and_first_empty_levels'_shifts_from_the_wurtzite_phase_eV": {"HSE06": [1.18, 0.22]}}, "rock salt": {"search": "PET-MAD relaxed 51 starts, of which 51 kept this phase, and r²SCAN+rVV10 refined 2.", "r²SCAN+rVV10": {"a_A": 4.113, "volume_per_cation_site_A3": 17.4, "by_element": {"Al": {"coordination": 5.9, "bond_A": 2.037, "bader_charge_e": 2.54}, "Lu": {"coordination": 6.0, "bond_A": 2.195, "bader_charge_e": 1.94}, "N": {"coordination": 5.8, "bond_A": 2.046, "bader_charge_e": -2.49}}}, "r²SCAN": {"a_A": 4.118}, "PBEsol": {"a_A": 4.121}, "LDA": {"a_A": 4.087}, "gap_eV": {"r²SCAN+rVV10": 3.56, "r²SCAN": 3.59, "PBEsol": 2.96, "LDA": 2.9, "HSE06": 4.35}, "last_filled_and_first_empty_levels'_shifts_from_the_wurtzite_phase_eV": {"HSE06": [0.92, 0.08]}}, "zinc blende": {"search": "PET-MAD relaxed 51 starts, of which 51 kept this phase, and r²SCAN+rVV10 refined 2.", "r²SCAN+rVV10": {"a_A": 4.426, "volume_per_cation_site_A3": 21.67, "by_element": {"Al": {"coordination": 4.0, "bond_A": 1.899, "bader_charge_e": 2.49}, "Lu": {"coordination": 4.0, "bond_A": 2.131, "bader_charge_e": 1.91}, "N": {"coordination": 3.9, "bond_A": 1.907, "bader_charge_e": -2.44}}}, "r²SCAN": {"a_A": 4.432}, "PBEsol": {"a_A": 4.435}, "LDA": {"a_A": 4.4}, "gap_eV": {"r²SCAN+rVV10": 3.64, "r²SCAN": 3.68, "PBEsol": 3.01, "LDA": 3.04, "HSE06": 4.34}, "last_filled_and_first_empty_levels'_shifts_from_the_wurtzite_phase_eV": {"HSE06": [-0.13, -0.98]}}}, "r²SCAN+rVV10_structure_of_the_wurtzite_phase": {"cell_A": [[9.469, 0.0, 0.0], [0.0, 10.934, 0.0], [0.0, 0.0, 10.018]], "fractional_positions": {"Al": "0.9989 0.0021 0.0002; 0.1651 0.2503 0.9992; 0.0013 0.1666 0.2507; 0.1581 0.4147 0.2468; 0.9942 0.9994 0.5008; 0.1603 0.2518 0.5003; 0.9997 0.1671 0.7497; 0.1622 0.4182 0.7541; 0.9984 0.5008 0.9999; 0.1644 0.7496 0.0005; 0.0029 0.6673 0.2505; 0.1595 0.9157 0.2457; 0.9936 0.4982 0.5014; 0.1592 0.7536 0.5006; 0.0007 0.6657 0.7499; 0.1626 0.9164 0.7562; 0.3323 0.0002 0.0025; 0.5006 0.2467 0.0054; 0.3300 0.1718 0.2470; 0.5064 0.4084 0.2490; 0.5063 0.2448 0.4957; 0.3311 0.1616 0.7542; 0.3313 0.5016 0.0089; 0.4960 0.7526 0.9952; 0.3289 0.6776 0.2480; 0.5020 0.9197 0.2455; 0.5054 0.7535 0.5062; 0.3276 0.6712 0.7528; 0.5010 0.9173 0.7552; 0.6687 0.0004 0.9996; 0.8342 0.2489 0.0002; 0.6700 0.1637 0.2498; 0.8365 0.4107 0.2509; 0.6739 0.9973 0.5001; 0.8335 0.2485 0.4996; 0.6687 0.1600 0.7493; 0.8386 0.4155 0.7515; 0.6695 0.4958 0.0017; 0.8391 0.7533 0.9971; 0.8384 0.9206 0.2499; 0.6776 0.4990 0.5038; 0.8355 0.7507 0.5054; 0.6717 0.6698 0.7521; 0.8358 0.9174 0.7511", "Lu": "0.3326 0.9996 0.4920; 0.4996 0.4128 0.7478; 0.3299 0.5031 0.4815; 0.6667 0.6686 0.2446", "N": "0.0000 0.0047 0.1887; 0.1640 0.2510 0.1875; 0.9984 0.1638 0.4422; 0.1414 0.4085 0.4327; 0.0002 0.0015 0.6921; 0.1672 0.2507 0.6932; 0.0000 0.1672 0.9395; 0.1661 0.4175 0.9460; 0.9965 0.5018 0.1891; 0.1634 0.7501 0.1885; 0.9979 0.6634 0.4427; 0.1432 0.9106 0.4327; 0.9998 0.4994 0.6922; 0.1630 0.7536 0.6921; 0.0008 0.6656 0.9391; 0.1646 0.9166 0.9465; 0.3302 0.0027 0.1985; 0.5015 0.2436 0.1932; 0.3307 0.1883 0.4337; 0.5236 0.4080 0.4422; 0.3301 0.9955 0.7078; 0.4995 0.2259 0.6835; 0.3328 0.1673 0.9450; 0.4972 0.4155 0.9617; 0.3332 0.5017 0.2067; 0.4820 0.7614 0.1799; 0.3334 0.6944 0.4362; 0.5228 0.9098 0.4331; 0.3147 0.5101 0.6954; 0.4996 0.7505 0.6982; 0.3306 0.6665 0.9432; 0.5009 0.9196 0.9438; 0.6700 0.9996 0.1886; 0.8359 0.2465 0.1910; 0.6714 0.1614 0.4397; 0.8345 0.4134 0.4409; 0.6691 0.9953 0.6916; 0.8324 0.2491 0.6911; 0.6670 0.1668 0.9407; 0.8350 0.4145 0.9408; 0.6710 0.4814 0.1874; 0.8533 0.7611 0.1844; 0.6689 0.6654 0.4594; 0.8346 0.9143 0.4412; 0.6859 0.5078 0.6919; 0.8373 0.7529 0.6956; 0.6679 0.6667 0.9483; 0.8343 0.9188 0.9398"}}, "run_times": ["one phase's search with PET-MAD, and its r²SCAN+rVV10 relaxations in our DFT code, 3 runs (96 atoms): 131 to 211 s each on 4 vCPUs (AMD EPYC).", "one phase's search with PET-MAD, and its r²SCAN+rVV10 relaxations in our DFT code, 3 runs (96 atoms): 113 to 172 s each on 8 vCPUs (AMD EPYC).", "one route's r²SCAN+rVV10 relaxations and elastic bands in our DFT code, with starts and steps from PET-MAD (96 atoms): 735 s on 4 vCPUs (AMD EPYC).", "r²SCAN+rVV10 single points in our DFT code, with a search for lower electronic states and Bader charges (96 atoms): 281 s on 16 vCPUs (AMD EPYC).", "the phases, bands and saddle relaxed again in r²SCAN, in our DFT code, with steps from PET-MAD (96 atoms): 355 s on 8 vCPUs (AMD EPYC).", "r²SCAN single points in our DFT code, with a search for lower electronic states (96 atoms): 57 s on 16 vCPUs (AMD EPYC).", "the phases, bands and saddle relaxed again in PBEsol, in our DFT code, with steps from PET-MAD (96 atoms): 309 s on 8 vCPUs (AMD EPYC).", "PBEsol single points in our DFT code, with a search for lower electronic states (96 atoms): 38 s on 16 vCPUs (AMD EPYC).", "the phases, bands and saddle relaxed again in LDA, in our DFT code, with steps from PET-MAD (96 atoms): 291 s on 8 vCPUs (AMD EPYC).", "LDA single points in our DFT code, with a search for lower electronic states (96 atoms): 37 s on 16 vCPUs (AMD EPYC).", "HSE06 single points in our DFT code, with a search for lower electronic states (96 atoms): 39 s on one H200."]}